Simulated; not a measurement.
{"formula": "Pd6PtCu", "space_group": "P4/mmm", "property": "magnetic ground state among collinear orders", "method": {"name": "r²SCAN", "program": "dft", "known_error": "On metals with no moment on V to Ni or in an f shell in our tests, it told rightly whether a magnet has a net moment or is an antiferromagnet in 4 of 7, gave moments to 7 of 18 that have no magnetic order, and made weak magnets' moments several times too large. Its competing phases and elements may have used any of our builds. Put on one zero, their energies agreed within 0.13 meV per atom in nine of ten, but about one magnetic run in fifty ended in another state."}, "notes": ["The moments are spins alone, and a site's is that within a sphere whose radius is about 0.4 of its atom's shortest bond.", "A label such as Pd1 counts that element's sites, in the structure's order.", "The values with spin–orbit coupling rest on a further run, with no atom moved and the spins started along c. All the others leave it out.", "The magnetic orders were compared without spin–orbit coupling, which is strong on Pt, and can change which is lowest."], "caution": "Some of these results are doubtful; see the notes after them.", "structure": {"cell": {"a": 3.878, "c": 7.763}, "sites": [["Pd", "1a", 0, 0, 0], ["Pd", "1b", 0, 0, 0.5], ["Pd", "4i", 0, 0.5, 0.2563], ["Pt", "1c", 0.5, 0.5, 0], ["Cu", "1d", 0.5, 0.5, 0.5]], "relaxed_in": "r²SCAN", "starting_structure": "a calculated one from the Alexandria database"}, "values": {"magnetic_order": "ferromagnetic", "kind_of_order_is_decided_in_this_method": true, "net_moment_μB_per_formula_unit": 2.22, "magnetisation_T": 0.22, "site_moments_μB": {"Pd1": 0.23, "Pd2": 0.32, "Pd3": 0.34, "Pt": 0.38, "Cu": 0.04}, "spin_polarisation_at_fermi_level_percent": -48, "with_spin_orbit": {"sizes_of_spin_moments_μB": {"Pd": {"from": 0.14, "to": 0.24}, "Pt": 0.24}, "net_spin_moment_μB_per_formula_unit": 1.52}, "without_it_on_the_same_k_points": {"sizes_of_spin_moments_μB": {"Pd": {"from": 0.19, "to": 0.32}, "Pt": 0.35}, "net_spin_moment_μB_per_formula_unit": 2.03}, "list_of_orders": [{"order": "parallel spins", "energy_meV_per_magnetic_atom": 0}, {"order": "no moments", "energy_meV_per_magnetic_atom": 8.0}]}, "ground_state": {"method": "r²SCAN", "program": "dft", "energy_above_hull_meV_per_atom": 17}, "notes_on_the_results": {"notes": ["By their coarse meshes of k-points, the list's energies can be several meV off.", "The polarisation is averaged over about 0.1 eV, and is negative since it favours the minority spin.", "The crystal lies 17 meV per atom above another structure of this formula, one from OQMD in space group Fm-3m.", "DFT often gives a metal weak moments that the real one lacks, so this one's may not be real.", "This is the lowest state found from ten collinear starts. The list's distances and energies, per Pd or Pt atom, are from rougher runs with fewer k-points, on the structure relaxed from parallel spins. With the two compared states relaxed and with the full k-points, the best other state lies 5.8 meV per Pd or Pt atom higher."]}}